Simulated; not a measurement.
{"formula": "NbBi", "space_group": "Pmma", "property": "one free layer's structure and bands, and the energy to peel it off the crystal", "method": {"name": "r²SCAN+rVV10", "program": "dft", "known_error": "In our tests its exfoliation energies lay within the wide scatter of measurements for three crystals and 35% under the one measurement for a fourth, and of gapless layers only graphene has been compared, whose work function it put 0.3 eV too low."}, "notes": ["The layer's values leave out spin–orbit coupling.", "The layer was relaxed with about 14 Å of vacuum between its images, keeping its symmetry, and wasn't tested for distortions or unstable vibrations. Its cell is converged to about 0.3% by its stress, with any steps made between relaxations in fixed cells.", "The space group and the ground state are the bulk crystal's, as are the sizes of the errors in the later notes, though their warnings about the method hold for the layer too."], "caution": "Some of these results are doubtful; see the notes after them.", "structure": {"free_layer": {"layer_group_in_its_standard_setting": "pmma", "cell": {"a": 4.578, "b": 5.656, "gamma": 90.0}, "columns": ["element", "x", "y", "height_Å"], "atoms": [["Nb", 0.5, 0.25, -0.864], ["Nb", 0.0, 0.0, 0.0], ["Nb", 0.0, 0.5, 0.0], ["Nb", 0.5, 0.75, 0.864], ["Bi", 0.0, 0.25, -2.713], ["Bi", 0.5, 0.75, -2.011], ["Bi", 0.5, 0.25, 2.011], ["Bi", 0.0, 0.75, 2.713]], "relaxed_in": "r²SCAN+rVV10"}, "bulk_crystal": {"cell": {"a": 5.62, "b": 4.604, "c": 7.794}, "sites": [["Nb", "2a", 0, 0, 0], ["Nb", "2f", 0.25, 0.5, 0.1189], ["Bi", "2e", 0.25, 0, 0.3556], ["Bi", "2f", 0.25, 0.5, 0.7489]], "relaxed_in": "r²SCAN+rVV10", "starting_structure": "a calculated one from the Open Quantum Materials Database"}}, "values": {"exfoliation_energy_meV_per_Å2": 34.4, "exfoliation_energy_meV_per_atom": 111, "layer_band_gap_eV": 0.0, "layer_states_at_fermi_level_per_eV_per_atom": 0.44, "layer_work_function_eV": 4.13, "layer_magnetic_order": "none", "layer_thickness_between_outermost_nuclei_Å": 5.43, "layer_strain_when_freed_percent": {"least": -0.6, "greatest": 0.6}, "layer_spacing_in_the_crystal_Å": 7.79, "shortest_contact_between_layers_Å": 3.6}, "ground_state": {"method": "r²SCAN+rVV10", "program": "dft", "energy_above_hull_meV_per_atom": 90, "magnetic_order": "none"}, "notes_on_the_results": {"notes": ["The shortest contact between the crystal's layers is Bi–Bi, which may be partly a chemical bond, unlike those in the van der Waals crystals of our tests.", "The remaining notes are on the crystal's structure and ground state.", "Another structure of this formula, one from our own calculations in space group P4/nmm, lies 88 meV per atom below the crystal."]}, "run_times": {"this_property": ["r²SCAN+rVV10 single point, 12 runs (8 atoms): from 14 s to 37 s (both of those: 1,080 k-points) on 16 vCPUs (AMD EPYC), summing to 4.1 min.", "r²SCAN+rVV10 single point, 2 runs (8 atoms, 120 k-points, cell with vacuum): 17 to 23 s each on 4 vCPUs (AMD EPYC).", "r²SCAN+rVV10 relaxation in a fixed cell, 4 runs (8 atoms, 120 k-points, cell with vacuum): from 12 s (4 steps) to 15 s (5 steps) on 16 vCPUs (AMD EPYC), summing to 54 s.", "r²SCAN+rVV10 single point with band energies (8 atoms, 120 k-points, bands at 118 k-points, cell with vacuum): 12 s on 16 vCPUs (AMD EPYC).", "Together these used 86 vCPU-minutes."]}}